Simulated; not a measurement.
{"formula": "AgPS3", "space_group": "C2/m", "property": "lattice thermal conductivity", "of": {"temperature_K": 600}, "method": {"name": "the phonons' Boltzmann equation with three-phonon, four-phonon and isotope scattering, and wave-like tunnelling between branches, on forces from r²SCAN", "program": "The DFT code, phono3py 4.13 and FourPhonon 1.3, with our own scripts for the force constants", "known_error": "In our tests near 300 K, some in PBEsol, crystals that were too anharmonic for this method or had imaginary modes came out at 0.3 to 4 times the measured value."}, "notes": ["An element's sites are numbered in the order in which the structure lists them.", "Wavevectors q are in the reciprocal axes of the conventional cell.", "The remaining notes are on the crystal's structure and ground state.", "r²SCAN puts Cu's and Ag's filled d levels too high, so such a compound's gap is typically 0.6 to 1.1 eV too narrow, and can close."], "caution": "Some of these results are doubtful; see the notes after them.", "values": {"conductivity_W_per_m_K": null}, "structure": {"cell": {"a": 11.604, "b": 7.022, "c": 7.064, "beta": 129.31}, "sites": [["Ag", "4g", 0, 0.23, 0], ["P", "4i", 0.1523, 0, 0.5886], ["S", "4h", 0, 0.2215, 0.5], ["S", "4i", 0.2, 0, 0.3601], ["S", "4i", 0.3227, 0, 0.9469]], "relaxed_in": "r²SCAN", "starting_structure": "a measured one from the Crystallography Open Database"}, "ground_state": {"method": "r²SCAN", "program": "dft", "energy_above_hull_meV_per_atom": 6, "magnetic_order": "none"}, "notes_on_the_results": {"notes": ["The conductivity isn't settled, since at 600 K the calculated widths of its phonons are on average 22.2% of their frequencies, counting none as over 100%, and we trust this perturbation theory only up to 8%. Without four-phonon scattering, whose calculated rates are unsure once they are so high, the mean width would be 13.4%. The fitted force constants give no imaginary phonon.", "The solution itself came to 0.48 W/(m K), as a mean over directions. That and the figures below may be far off, and count as no values. In our tests, crystals that were too anharmonic mostly came out at 0.4 to 0.9 times their measured conductivities, but CuI at 4 times. The force constants were fitted to the forces in 142 randomly displaced supercells, with Born charges found by perturbation theory with r²SCAN.", "By direction, the solution came to 0.52 W/(m K) along a, 0.31 along b and 0.47 along c, and its principal values are 0.31, 0.45 and 0.68. The lowest lies along b.", "The heat capacity is 1.79 MJ/(m³ K). In displacements as large as classical thermal motion's, the cubic forces are 26% of the harmonic ones. The strongest bonds set that figure, which says little of a loosely held atom. Over all the modes, most of which carry little heat, the phonons' widths are on average 22.2% of their frequencies, and would be 13.4% without four-phonon scattering. Four-phonon collisions make 38% of the scattering of those that carry the heat.", "Half of the heat is carried by phonons below 27 cm⁻¹, and nine tenths below 510, in a spectrum that reaches 635 and whose widest gap runs from 297 to 368. Half is carried by free paths of over 2.9 nm, in modes that hold 0.66% of the heat capacity. Half is carried by phonons that are faster than 1.6 km/s, and half by those that live longer than 1.8 ps. These medians follow whichever modes still carry the heat, so more scattering can raise them. Those figures are of the mean over directions. In the worst one, half of the heat is carried by modes that hold 0.26% of the heat capacity, and the carriers' velocities have a median component that way of 1.1 km/s, and their lifetimes a median of 1.8 ps. In the best, those are 0.53%, 1.4 km/s and 1.7 ps.", "By frequency, in steps of 100 cm⁻¹ from zero, the shares of the heat are 76, 7, 3, 0, 1 and 9%, with 3% above 600. By branch, counted from the lowest at each wavevector, the first 6 carry 21, 25, 19, 5, 1 and 1%, and the other 24 together 29%.", "These are the 8 modes with the largest shares of the heat on this mesh of 810 wavevectors, each with its number of equivalent wavevectors, its frequency, speed and lifetime, and their joint share: branch 2 at q = (2/9, 0, −1/9), ×2, 11 cm⁻¹, 2.5 km/s, 23 ps, 6.8%; branch 3 at q = (1/45, 0, −1/9), ×2, 21 cm⁻¹, 3.1 km/s, 8.0 ps, 3.6%; branch 3 at q = (0, 1/9, 0), ×2, 14 cm⁻¹, 2.6 km/s, 12 ps, 3.0%; branch 3 at q = (1/5, 0, 0), ×2, 25 cm⁻¹, 2.9 km/s, 4.9 ps, 2.0%; branch 1 at q = (2/9, 1/9, −1/9), ×4, 11 cm⁻¹, 1.4 km/s, 12 ps, 1.9%; branch 2 at q = (1/45, 1/9, −1/9), ×4, 12 cm⁻¹, 1.6 km/s, 9.6 ps, 1.8%; branch 2 at q = (0, 1/9, 0), ×2, 10 cm⁻¹, 1.9 km/s, 12 ps, 1.7%; branch 1 at q = (1/45, 0, −1/9), ×2, 10 cm⁻¹, 1.9 km/s, 10.0 ps, 1.6%. The modes nearest Γ also stand for the longer waves that the mesh misses, so their shares, and those of the lowest frequencies, depend on the mesh. The four-phonon rates are sampled at random, so the lifetime and share of a mode that is scattered mostly that way can be far off.", "It would be 37% higher without four-phonon scattering, the same with one isotope of each element, and the same by relaxation times. Tunnelling between modes gives 61% of it, or 0.29 W/(m K), which is left out of the shares of the heat above. Our own correction for the longest sound waves, which phono3py's mesh samples poorly, gives 6% of the conductivity. In grains of 100 nm, whose walls scatter every phonon, it is 0.46 W/(m K), or 96% as much. Of the heat in those grains, tunnelling aside, half is carried below 28 cm⁻¹ and nine tenths below 515, and the lowest three branches carry 60%. With the bulk crystal's tunnelling, the conductivity within such a grain is 0.51 W/(m K) along a, 0.30 along b and 0.44 along c. Tunnelling isn't calculated again for the mean values without four-phonon scattering, with one isotope of each element and in grains, but is held at 0.29 W/(m K).", "By the fitted force constants, the lowest optical mode at Γ is 35 cm⁻¹, moving the atoms mostly along a, with 90% of its kinetic energy on Ag; and the lowest mode of the waves that double the cell, at q = (1/2, 1/2, 0), is 22 cm⁻¹, with 69% of its kinetic energy on Ag and 28% on S (16% on S3). Under 40 cm⁻¹ the fit can be off by tens of cm⁻¹, and can hide a weak instability.", "At 600 K its phonons are strongly damped. Heat then also shifts their frequencies, which is left out, and can change the value by a third or more.", "A separate calculation of its harmonic spectrum, by frozen waves, found no imaginary mode at its own wavevectors.", "The remaining notes are on the crystal's structure and ground state.", "Its volume ends 5% larger than in the measured structure from which it began, which is beyond the usual error."]}, "run_times": {"this_property": ["Drawing of randomly displaced supercells: 1 s on 4 vCPUs (AMD EPYC).", "r²SCAN single point, 114 runs: from 6 s (50 atoms, 6 k-points) to 25 s (50 atoms, 12 k-points) on 16 vCPUs, summing to 22 min.", "r²SCAN single point, 32 runs (30 atoms): from 16 s (9 k-points) to 32 s (12 k-points) on 4 vCPUs (AMD EPYC), summing to 11 min.", "r²SCAN DFPT permittivity and Born charges with their ground state (10 atoms, 4×4×4 k-mesh, further k-points of its own for the field's response): 10 s on 16 vCPUs (AMD EPYC).", "phono3py and FourPhonon, phonon Boltzmann transport with three-phonon scattering and randomly sampled four-phonon processes, after a fit of force constants to given forces (10 atoms, 810 three-phonon q-points): 4.5 min on 16 vCPUs (AMD EPYC).", "Together these used 7.8 vCPU-hours."]}}